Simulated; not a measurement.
{"property": "hyperfine couplings of a paramagnetic defect, as ESR and ENDOR would see them", "host": "hafnon, HfSiO₄", "formula": "HfSiO4", "defect": "Y on a site of Hf", "symbol": "Y_Hf", "charge": 0, "spin_S": "1/2", "method": "Every coupling is calculated by DFT, and not measured, in the plane-wave PAW program VASP 6.6.1 (a patched build), with the tensors as in Szász, Hornos, Marsman and Gali (Phys. Rev. B 88, 075202). Each is under its method's name: the screened hybrid HSE06; DD-PBE0, an unscreened hybrid with a share of 1/ε∞ = 0.269 of exact exchange (with ε∞ from r²SCAN in our DFT code); the meta-GGA r²SCAN; or the GGA PBEsol. With less exact exchange a trapped carrier tends to spread further. The cell has 180 sites, on r²SCAN's lattice from our DFT code, with the Γ point alone, a cutoff of 400 eV and the PAW files Hf_sv, O, Si_GW and Y_sv. The starting structure and the spin came from an earlier search over sites, shapes and spins, in r²SCAN and HSE06 in our DFT code. HSE06 relaxed it at that spin, aiming at forces under 0.05 eV/Å. Each method was then made self-consistent at that one structure and spin, from HSE06's orbitals. The contact term includes VASP's perturbative term for the core's polarisation at O, which VASP finds with a GGA's potential in every method. It leaves out the frozen core's polarisation at Hf, Si and Y. No quadrupole coupling is given for Hf, as the field gradient there depends too much on the PAW file or on spin–orbit coupling. The calculation is scalar-relativistic, with no spin–orbit coupling, and so has no g shift and no orbital term. It has no vibrations either. Nuclear spins, moments and abundances are from EasySpin's table, after Stone (IAEA INDC(NDS)-0658 and 0650).", "lab_check": "For nuclei other than transition-metal guests' own, the method passed its check against 73 measured couplings of 45 centres: HSE06's median error in a coupling's size was 7%, with 65 within 30%. DD-PBE0's was 7%, r²SCAN's 10% and PBEsol's 19%. HSE06's median error in 16 measured quadrupole couplings' sizes was 8%, and 58 of 71 centres had the point group of their source's model. Signs weren't checked, and many of the measured values were read from abstracts or from others' tables. Another 8 measured centres have no finished calculation.", "known_error": "In tests in HSE06 on a few centres, the largest coupling of the atom with the most spin changed by up to 7% in a cell twice as large (5 centres, in SiC, AlN, Si₃N₄ and HfO₂), by up to 3% with a higher cutoff and finer grids (9 centres), and by under 1% when relaxed further (10). In the first two of those tests, weaker couplings changed by up to 11% and 6%. All of those were at the Γ point. For five more centres in smaller cells of InGaZnO₄, In₂O₃ and ZnO, three of them at a mean-value point, the higher cutoff and finer grids changed none by over 4%. In narrower gaps the spin reaches further, and the errors are larger: for Se⁺ in Si, in PBEsol, 512 sites on a mesh changed the nearest Si's coupling by about 20%, and a weaker one by over a factor of two. Each PAW file was tested on a few small radicals or free ions, against all-electron X2C in PySCF in the same functional, with the coupling's operator by our own code. Each isotope below has VASP's error in a for the worst test with s-like spin, and for the worst with pure p or d spin, whose a comes from polarisation alone, where there was such a test. Those errors are percentages of the all-electron HSE06 value, and a positive one lies on the side away from zero. With p or d spin, much of r²SCAN's and PBEsol's difference from HSE06 in a is this error in the core's treatment, so b and the atoms' spins compare the functionals more fairly. The field gradients weren't tested in that way. Quadrupole couplings of B, Zn, Ga, Ge and In may be somewhat off. Searching 61 defects again, with three times the random moves, found a lower state at 7 of their 183 stable charges (4%).", "definitions": "Couplings are for H = S·A·I, with the state's whole spin S, and include the sign of the isotope's magnetic moment. The isotropic part a is the contact term. The axial part b is half of the dipolar principal value of largest size, so an axial tensor has a + 2b along its axis and a − b across it. At g = 2, 28.0 MHz splits a line by 1 mT. Vzz is the electric field gradient's principal value of largest size, and η is |Vxx − Vyy|/|Vzz|. In the methods other than HSE06, b and Vzz are from the principal values whose axes lie nearest to HSE06's. An atom's spin is the net spin, in electrons, of all the space that is nearer to it than to any other atom, so a vacancy's is shared among its neighbours. The parts by angular momentum are those within its PAW sphere, which misses much of a diffuse orbital and can take in some of a neighbour's. Places are in Å from the defect's middle. They and the axes are in the Cartesian frame of the primitive cell below. A small v is a vacancy.", "notes": ["The atom with the most spin lies 4.8 Å from the defect, so the defect's images in the next cells may have helped to set its place."], "structure_in_HSE06": {"in_words": "One Y lies on an 8-fold site of Hf, with 8 O at 2.21 to 2.39 Å.", "atoms_as_element_x_y_z_spin": ["Y 0.00 0.00 0.00 0.00", "O 2.18 0.00 0.40 0.00", "O -2.18 0.00 0.40 0.00", "O 0.00 -2.19 -0.38 0.00", "O 0.02 2.33 -0.33 0.07", "O 1.26 0.02 -1.99 0.00", "O -1.25 0.02 -2.00 0.00", "O 0.00 1.22 2.04 0.00", "O 0.01 -1.29 2.01 0.00", "O -0.21 4.74 -0.73 0.56", "O -1.17 6.49 -1.89 0.33"]}, "spin_on_all_atoms_by_element": {"HSE06": {"Hf": -0.02, "O": 1.03, "Si": -0.01, "Y": 0.0}, "DD-PBE0": {"Hf": -0.02, "O": 1.03, "Si": -0.01, "Y": 0.0}, "r²SCAN": {"Hf": -0.02, "O": 1.03, "Si": -0.01, "Y": 0.0}, "PBEsol": {"Hf": -0.02, "O": 1.02, "Si": -0.01, "Y": 0.0}}, "isotopes": {"⁸⁹Y": {"I": "1/2", "γ/2π_MHz/T": -2.095, "natural_abundance_percent": 100.0, "tests_on_radicals": {"with pure d spin": "none", "with s-like spin": {"all_electron_a_in_HSE06_MHz": -782, "VASP's_error_percent": {"HSE06": 3, "r²SCAN": 4, "PBEsol": 3}}, "VASP's_error_in_b_in_HSE06_percent": 8}}, "¹⁷O": {"I": "5/2", "γ/2π_MHz/T": -5.774, "Q_barn": -0.0256, "natural_abundance_percent": 0.038, "tests_on_radicals": {"with s-like spin": {"all_electron_a_in_HSE06_MHz": -275, "VASP's_error_percent": {"HSE06": 3, "r²SCAN": 15, "PBEsol": 6}}, "with pure p spin": {"all_electron_a_in_HSE06_MHz": -58.8, "VASP's_error_percent": {"HSE06": 5, "r²SCAN": 69, "PBEsol": 19}}, "VASP's_error_in_b_in_HSE06_percent": 2}}, "²⁹Si": {"I": "1/2", "γ/2π_MHz/T": -8.465, "natural_abundance_percent": 4.6832, "tests_on_radicals": {"with s-like spin": {"all_electron_a_in_HSE06_MHz": -416, "VASP's_error_percent": {"HSE06": 1, "r²SCAN": -5, "PBEsol": 2}}, "with pure p spin": {"all_electron_a_in_HSE06_MHz": -145, "VASP's_error_percent": {"HSE06": 3, "r²SCAN": -15, "PBEsol": 8}}, "VASP's_error_in_b_in_HSE06_percent": -1}}, "¹⁷⁷Hf": {"I": "7/2", "γ/2π_MHz/T": 1.728, "Q_barn": 3.37, "natural_abundance_percent": 18.6, "tests_on_radicals": {"with pure d spin": "none", "with s-like spin": {"all_electron_a_in_HSE06_MHz": 511, "VASP's_error_percent": {"HSE06": 10, "r²SCAN": 10, "PBEsol": 12}}, "VASP's_error_in_b_in_HSE06_percent": -7}}}, "about_the_shells": "No symmetry was imposed on the runs. The approximate point group has those of the crystal's operations that keep the nearby atoms within 0.07 Å (0.2 Å in a flexible network, if its bonds match), and the main spins and their couplings within 15%, in HSE06 or on a mesh if one was run. Spins and tensors are averaged over it, since the supercell and its k-point often have less symmetry than the defect. Where they split like nuclei by more than that, the group found is too low. A shell is the nuclei of one element that lie about as far from the defect's middle and whose principal values match within about 5% of the largest, by symmetry or by chance. Its values are their mean, and its place, neighbours and axis are those of one of them. Only the defect's own atoms, those with the most spin and the most strongly coupled are given, and none that lies nearly as close to the defect's image in the next cell. The values are for one frozen structure, whose spin can be gathered on fewer atoms than ESR finds. A real centre that hops or tunnels between like distortions shows their average, and one on another of the host's sites may differ.", "approximate_point_group": "C1", "shells": [{"nucleus": "⁸⁹Y", "count": 1, "role": "the defect's own", "place_Å": "0.00 0.00 0.00", "from_the_nearest_atom_with_the_most_spin_Å": 4.8, "neighbours": "8 O at 2.21 to 2.39 Å", "spin_on_each_atom": {"HSE06": 0.002, "DD-PBE0": 0.002, "r²SCAN": 0.002, "PBEsol": 0.002}, "spin_in_its_sphere_in_HSE06": {"p": 0.003, "d": 0.001}, "isotropic_a_MHz": {"HSE06": -1.9, "DD-PBE0": -1.97, "r²SCAN": -1.93, "PBEsol": -1.27}, "axial_b_MHz": {"HSE06": -0.74, "DD-PBE0": -0.71, "r²SCAN": -1.0, "PBEsol": -1.01}, "principal_values_in_HSE06_MHz": [-3.38, -1.16, -1.15], "axis_of_b_in_HSE06": "-0.03 0.99 -0.12"}, {"nucleus": "¹⁷O", "count": 1, "role": "the one with the most spin in HSE06", "place_Å": "-0.21 4.74 -0.73", "neighbours": "1 Si at 1.66 Å and 2 Hf at 2.11 to 2.82 Å", "spin_on_each_atom": {"HSE06": 0.561, "DD-PBE0": 0.573, "r²SCAN": 0.483, "PBEsol": 0.394}, "spin_in_its_sphere_in_HSE06": {"s": 0.011, "p": 0.477}, "isotropic_a_MHz": {"HSE06": -54.7, "DD-PBE0": -55.8, "r²SCAN": -75.1, "PBEsol": -28.8}, "core's_part_of_a_in_HSE06_MHz": 76.6, "axial_b_MHz": {"HSE06": -90.8, "DD-PBE0": -92.8, "r²SCAN": -78.5, "PBEsol": -61.9}, "principal_values_in_HSE06_MHz": [-236, 36.6, 35.6], "axis_of_b_in_HSE06": "0.44 -0.56 0.70", "quadrupole_coupling_eQVzz/h_MHz": {"HSE06": -9.54, "DD-PBE0": -9.81, "r²SCAN": -7.75, "PBEsol": -5.73}, "η_in_HSE06": 0.78}, {"nucleus": "¹⁷O", "count": 1, "place_Å": "-1.17 6.49 -1.89", "from_the_nearest_atom_with_the_most_spin_Å": 2.31, "neighbours": "1 Si at 1.66 Å and 2 Hf at 2.20 to 2.28 Å", "spin_on_each_atom": {"HSE06": 0.33, "DD-PBE0": 0.327, "r²SCAN": 0.316, "PBEsol": 0.283}, "spin_in_its_sphere_in_HSE06": {"s": 0.008, "p": 0.285}, "isotropic_a_MHz": {"HSE06": -50.1, "DD-PBE0": -51.2, "r²SCAN": -59.4, "PBEsol": -29.4}, "core's_part_of_a_in_HSE06_MHz": 46.4, "axial_b_MHz": {"HSE06": -55.0, "DD-PBE0": -54.7, "r²SCAN": -52.2, "PBEsol": -44.8}, "principal_values_in_HSE06_MHz": [-160, 5.53, 4.21], "axis_of_b_in_HSE06": "-0.30 0.87 -0.40", "quadrupole_coupling_eQVzz/h_MHz": {"HSE06": 4.16, "DD-PBE0": 4.15, "r²SCAN": 3.81, "PBEsol": 3.25}, "η_in_HSE06": 0.89}, {"nucleus": "¹⁷O", "count": 1, "place_Å": "0.02 2.33 -0.33", "from_the_nearest_atom_with_the_most_spin_Å": 2.45, "neighbours": "1 Si at 1.60 Å, 1 Hf at 2.14 Å and 1 Y at 2.36 Å", "spin_on_each_atom": {"HSE06": 0.073, "DD-PBE0": 0.071, "r²SCAN": 0.085, "PBEsol": 0.081}, "spin_in_its_sphere_in_HSE06": {"s": 0.001, "p": 0.066}, "isotropic_a_MHz": {"HSE06": -3.85, "DD-PBE0": -4.02, "r²SCAN": -8.09, "PBEsol": -1.95}, "core's_part_of_a_in_HSE06_MHz": 11.0, "axial_b_MHz": {"HSE06": -13.2, "DD-PBE0": -12.9, "r²SCAN": -14.8, "PBEsol": -13.2}, "principal_values_in_HSE06_MHz": [-30.2, 9.41, 9.25], "axis_of_b_in_HSE06": "0.11 0.98 0.17", "quadrupole_coupling_eQVzz/h_MHz": {"HSE06": 3.65, "DD-PBE0": 3.63, "r²SCAN": 3.52, "PBEsol": 3.37}, "η_in_HSE06": 0.47}, {"nucleus": "²⁹Si", "count": 1, "place_Å": "-0.04 3.33 -1.58", "from_the_nearest_atom_with_the_most_spin_Å": 1.66, "neighbours": "4 O at 1.60 to 1.66 Å", "spin_on_each_atom": {"HSE06": -0.008, "DD-PBE0": -0.008, "r²SCAN": -0.009, "PBEsol": -0.005}, "spin_in_its_sphere_in_HSE06": {"s": -0.003, "p": -0.007}, "isotropic_a_MHz": {"HSE06": 23.6, "DD-PBE0": 24.0, "r²SCAN": 22.4, "PBEsol": 17.0}, "axial_b_MHz": {"HSE06": -0.84, "DD-PBE0": -0.86, "r²SCAN": -0.6, "PBEsol": -0.59}, "principal_values_in_HSE06_MHz": [24.9, 24.0, 21.9], "axis_of_b_in_HSE06": "-0.09 0.90 0.42"}, {"nucleus": "¹⁷⁷Hf", "count": 1, "place_Å": "0.03 6.69 0.04", "from_the_nearest_atom_with_the_most_spin_Å": 2.11, "neighbours": "8 O at 2.04 to 2.29 Å", "spin_on_each_atom": {"HSE06": -0.013, "DD-PBE0": -0.013, "r²SCAN": -0.011, "PBEsol": -0.008}, "spin_in_its_sphere_in_HSE06": {"s": -0.001, "p": -0.001, "d": -0.013}, "isotropic_a_MHz": {"HSE06": -18.1, "DD-PBE0": -18.6, "r²SCAN": -15.7, "PBEsol": -11.6}, "axial_b_MHz": {"HSE06": -0.67, "DD-PBE0": -0.68, "r²SCAN": -0.59, "PBEsol": -0.43}, "principal_values_in_HSE06_MHz": [-19.5, -17.8, -17.1], "axis_of_b_in_HSE06": "0.37 0.56 0.74"}, {"nucleus": "²⁹Si", "count": 1, "place_Å": "0.07 6.55 -3.00", "from_the_nearest_atom_with_the_most_spin_Å": 2.91, "neighbours": "4 O at 1.61 to 1.66 Å", "spin_on_each_atom": {"HSE06": -0.004, "DD-PBE0": -0.004, "r²SCAN": -0.004, "PBEsol": -0.002}, "spin_in_its_sphere_in_HSE06": {"s": -0.001, "p": -0.003}, "isotropic_a_MHz": {"HSE06": 12.8, "DD-PBE0": 12.8, "r²SCAN": 13.6, "PBEsol": 10.8}, "axial_b_MHz": {"HSE06": -0.55, "DD-PBE0": -0.54, "r²SCAN": -0.5, "PBEsol": -0.44}, "principal_values_in_HSE06_MHz": [13.5, 13.2, 11.7], "axis_of_b_in_HSE06": "-0.43 -0.25 0.87"}, {"nucleus": "¹⁷O", "count": 1, "place_Å": "0.01 5.34 1.85", "from_the_nearest_atom_with_the_most_spin_Å": 2.66, "neighbours": "1 Si at 1.64 Å and 2 Hf at 2.14 to 2.26 Å", "spin_on_each_atom": {"HSE06": 0.013, "DD-PBE0": 0.013, "r²SCAN": 0.016, "PBEsol": 0.016}, "spin_in_its_sphere_in_HSE06": {"s": 0.001, "p": 0.012}, "isotropic_a_MHz": {"HSE06": -5.3, "DD-PBE0": -5.39, "r²SCAN": -5.63, "PBEsol": -3.81}, "core's_part_of_a_in_HSE06_MHz": 1.91, "axial_b_MHz": {"HSE06": -2.58, "DD-PBE0": -2.53, "r²SCAN": -2.95, "PBEsol": -2.74}, "principal_values_in_HSE06_MHz": [-10.5, -2.76, -2.67], "axis_of_b_in_HSE06": "-0.05 -0.06 1.00", "quadrupole_coupling_eQVzz/h_MHz": {"HSE06": 3.41, "DD-PBE0": 3.4, "r²SCAN": 3.19, "PBEsol": 3.1}, "η_in_HSE06": 0.82}], "agreement_between_methods": {"about": "Each is against HSE06. The overlap is 1 − Σ|s − s′|/Σ(|s| + |s′|) over all atoms, and is 1 where their spins are the same. The counts and the mean are over the shells above that have a principal value of 5 MHz or more in HSE06, and the mean is of the changes' sizes, in the principal value whose axis lies nearest to that of HSE06's largest. DD-PBE0 has nearly HSE06's share of exact exchange in this host, so their agreement is little test.", "DD-PBE0": {"overlap_of_the_atoms'_spins": 0.99, "shells_with_the_same_sign_of_a": "7 of 7", "same_strongest_shell": true, "mean_change_in_the_largest_principal_value_percent": 1}, "r²SCAN": {"overlap_of_the_atoms'_spins": 0.91, "shells_with_the_same_sign_of_a": "7 of 7", "same_strongest_shell": true, "mean_change_in_the_largest_principal_value_percent": 9}, "PBEsol": {"overlap_of_the_atoms'_spins": 0.79, "shells_with_the_same_sign_of_a": "7 of 7", "same_strongest_shell": true, "mean_change_in_the_largest_principal_value_percent": 23}}, "host_crystal": {"space_group": "I4_1/amd", "primitive_cell_Å": ["3.2906 3.2906 2.9854", "-3.2906 -3.2906 2.9854", "3.2906 -3.2906 -2.9854"], "supercell_matrix": [[3, 1, 1], [-1, 0, 2], [-2, -3, -2]], "nearest_image_Å": 13.7}, "run_times": ["a rough start in PBEsol or PBEsol+U, an HSE06 relaxation, and the couplings in HSE06 and then in the three other methods, in VASP (180 atoms): 10,898 s on 16 vCPUs (Intel Xeon)."]}